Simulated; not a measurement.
{"material": "amorphous SiO₂/largely crystalline HfO₂ with an oxide layer of 50% Ba and 50% La", "family": "dipole layers between amorphous silica and largely crystalline hafnia", "design": {"dopant": "Ba", "codopant": "La", "share": 50}, "added_cations_1e14_per_cm2": {"Ba": 3.63, "La": 3.63}, "method": "Learned potentials made this structure. NEP89 quenched the two films, and PET-MAD relaxed them, and then, with every mass set to 25 u, melted the middle of the stack at 5000 K, held it at 3200 K for 4.5 ps, cooled it to 1400 K in 9 ps and then to 100 K, and relaxed it. r²SCAN at 500 eV (PAW, Γ point, dipole correction) then relaxed it for up to 12 steps, towards 0.12 eV/Å. Atoms tagged 0 stayed where the potentials put them, and those tagged 2 moved as one body. The undoped stacks' and crystalline oxides' values were calculated beforehand in the DFT code, with the same PAW files. A threshold shift is the vacuum step of a blank, which is the same stack with a layer of HfO₂, less this stack's.", "check_against_measurements": "This method missed its check: for six elements, differences between mean shifts were 0.32 V off, where 0.25 was allowed and predicting no change gives 0.44. That supports a large change's direction, and not its size. The other quantities are unchecked. No measured shift was compared for Ba.", "limits": "There is no silicon channel, gate metal or fixed charge, and the layer was put at the interface by hand. The potentials have no explicit long-range electrostatics. PET-MAD's energies favour large dipoles more than r²SCAN's do, so it probably exaggerates differences between layers. The slab's free faces can set its gap. The melt's height is fixed by an assumed volume for each oxide, which the added thickness mostly repeats.", "note": "This is one small glass. Its step scatters from glass to glass by 0.6 to 1.2 V, depending on the layer, so only the mean of many is a prediction. A state's shares are as the DFT code divides it among the atoms, and another division would give other shares.", "zero_of_the_shifts": "The blank only adds HfO₂ to HfO₂, which should shift nothing, yet its vacuum step lies 0.26 ± 0.05 V from that of the stack with no layer, for an unknown cause. So the zero of these shifts is unsure by about that much, and those from the blank were mostly more negative than the measured ones.", "threshold_shift_of_all_cells_V": {"mean": -1.017, "standard_error": 0.071, "cells": 128, "mean_from_the_stack_with_no_layer": -0.752}, "r2SCAN": {"vacuum_step_hafnia_less_silica_eV": -0.52, "slab_gap_eV": 3.743, "highest_filled_state_shares": {"O": 0.95, "Si": 0.02, "Hf": 0.0, "La": 0.01, "Ba": 0.03}, "lowest_empty_state_shares": {"O": 0.68, "Si": 0.16, "Hf": 0.06, "La": 0.05, "Ba": 0.05}, "threshold_shift_V": -0.942, "largest_force_left_eV_per_angstrom": 0.034, "dopants": {"Ba": {"effective_coordination_number": 5.48, "oxygen_bond_angstrom": 2.7, "share_of_its_oxygens_on_Si": 0.48, "share_of_its_oxygens_on_Hf": 0.48}, "La": {"effective_coordination_number": 4.92, "oxygen_bond_angstrom": 2.372, "share_of_its_oxygens_on_Si": 0.3, "share_of_its_oxygens_on_Hf": 0.65}}, "Si_O_Si_bridges": 44, "oxygens_on_one_Si": 8, "O_O_bonds": 0}, "structure_from_the_learned_potentials": {"cell_angstrom": [10.5, 10.5, 30.0], "elements": "O Si O O O O O O O O O O O Si Si Si O O Si Si O O O O Si Si O Si Si O Si O Si O O O O Si O Si Si O O O Si O O O O O Si O O O O O O O Si O Si O Si O O Si Si Si Si O O O Hf O O Hf Hf O O O O O O O O O O O O Hf O O O Hf O Hf O O O O O O Hf O Hf O O Hf Hf Hf O O Hf O O O Hf Hf O O O O Hf O Hf Hf O Hf O Hf O Hf O O Hf Hf O O O Hf O O O Hf O La La Ba La O O La Ba O Ba O O O O O O Ba", "tags": "011001110001000011001101111100011001001110000010100101100001111000110011111211222221112122211112112122211122112122221122112121221122211222111212111111111111111111", "positions_angstrom": [[9.02, 7.674, 6.253], [8.746, 8.68, 12.206], [3.363, 7.138, 10.902], [6.569, 7.898, 8.862], [5.704, 0.952, 7.904], [5.843, 8.733, 14.965], [5.257, 8.927, 11.433], [2.65, 1.896, 9.692], [7.184, 9.766, 6.315], [5.627, 4.313, 5.686], [6.888, 3.154, 7.571], [1.443, 3.514, 11.532], [9.786, 10.264, 6.212], [10.114, 6.482, 6.591], [3.222, 9.884, 6.533], [6.782, 3.162, 5.943], [1.038, 0.661, 13.073], [10.108, 9.439, 11.744], [4.653, 4.762, 6.952], [9.652, 3.538, 6.227], [5.756, 6.284, 10.642], [1.834, 10.077, 10.494], [3.261, 10.345, 8.085], [5.825, 2.7, 9.943], [5.031, 7.373, 14.715], [2.397, 6.227, 9.971], [1.992, 9.009, 12.964], [1.109, 9.951, 11.939], [9.175, 4.836, 8.849], [6.327, 1.685, 5.452], [5.993, 0.391, 6.38], [7.021, 10.245, 10.087], [1.617, 10.04, 14.291], [0.166, 2.249, 6.086], [3.303, 5.57, 6.528], [1.057, 6.056, 10.886], [5.41, 5.811, 7.918], [2.508, 6.942, 6.945], [5.666, 1.036, 12.006], [5.604, 2.63, 11.543], [7.678, 8.881, 9.494], [2.224, 7.022, 8.537], [3.272, 8.268, 6.452], [9.987, 6.098, 8.183], [8.67, 9.215, 6.743], [1.891, 0.118, 5.911], [8.247, 8.047, 10.768], [4.352, 3.371, 7.789], [7.589, 9.829, 12.585], [10.084, 5.055, 5.78], [0.534, 0.724, 6.615], [9.762, 4.284, 10.228], [1.067, 7.062, 6.233], [0.672, 9.227, 15.257], [8.187, 4.339, 15.191], [8.748, 9.251, 8.365], [8.274, 3.358, 5.371], [9.363, 3.619, 7.81], [5.638, 2.512, 8.377], [3.981, 3.047, 11.69], [6.338, 10.129, 11.562], [5.05, 6.91, 13.04], [0.262, 4.693, 11.428], [4.597, 10.316, 5.812], [0.81, 0.624, 8.244], [6.348, 6.304, 9.118], [2.749, 3.253, 10.582], [4.846, 7.352, 11.519], [2.168, 0.381, 9.134], [7.698, 5.417, 9.113], [8.883, 7.55, 13.291], [2.95, 4.678, 9.777], [3.739, 7.418, 19.117], [5.902, 6.045, 15.186], [7.114, 8.82, 20.925], [1.963, 0.765, 24.196], [2.129, 10.025, 20.412], [0.309, 3.589, 20.967], [3.712, 7.164, 24.628], [3.712, 9.971, 24.568], [7.21, 9.973, 24.576], [7.213, 1.914, 24.627], [3.712, 4.721, 24.574], [5.397, 8.79, 18.837], [7.096, 3.604, 20.931], [6.969, 6.308, 20.636], [8.952, 4.768, 22.62], [0.209, 3.141, 17.212], [8.961, 7.489, 22.812], [8.961, 0.767, 24.199], [5.46, 10.016, 22.615], [3.449, 2.983, 17.238], [8.61, 8.754, 18.852], [5.446, 10.213, 20.419], [3.715, 6.136, 20.67], [1.962, 6.016, 24.201], [5.37, 6.22, 18.618], [1.958, 3.755, 19.052], [8.951, 10.016, 22.614], [6.601, 3.481, 12.424], [7.21, 4.724, 24.582], [5.461, 4.768, 22.619], [5.463, 0.766, 24.2], [3.747, 0.813, 20.69], [5.466, 4.954, 20.486], [3.75, 8.76, 20.933], [3.712, 1.912, 24.626], [0.213, 3.352, 23.1], [0.2, 2.518, 19.158], [1.997, 5.037, 20.577], [1.96, 4.763, 22.618], [2.471, 8.979, 18.703], [3.714, 8.601, 23.097], [1.963, 2.237, 22.809], [5.462, 7.489, 22.815], [1.959, 10.012, 22.613], [9.007, 4.472, 17.005], [1.862, 4.5, 17.046], [0.21, 9.971, 24.566], [0.213, 7.164, 24.626], [9.253, 1.122, 19.284], [0.22, 9.324, 20.84], [0.213, 8.601, 23.096], [0.162, 5.625, 16.552], [7.212, 3.357, 23.103], [8.802, 10.0, 20.416], [7.214, 7.165, 24.629], [3.713, 3.352, 23.1], [8.954, 3.697, 19.003], [7.225, 2.384, 19.238], [0.214, 1.912, 24.625], [8.961, 6.018, 24.204], [5.464, 2.239, 22.814], [7.154, 0.82, 20.597], [7.008, 7.495, 19.049], [5.463, 6.017, 24.204], [8.962, 2.24, 22.812], [0.211, 4.722, 24.571], [3.53, 7.48, 15.262], [3.695, 2.345, 19.233], [1.737, 1.174, 19.258], [1.962, 7.486, 22.811], [3.755, 3.566, 20.936], [7.212, 8.606, 23.1], [2.783, 0.41, 14.946], [9.119, 5.459, 20.464], [7.592, 5.562, 13.403], [7.514, 1.843, 14.547], [3.173, 2.584, 14.2], [10.017, 4.926, 12.79], [5.209, 2.55, 14.979], [5.465, 4.259, 16.636], [0.303, 8.008, 17.636], [7.392, 2.864, 17.211], [1.24, 6.684, 14.143], [8.179, 6.089, 18.009], [5.457, 3.59, 18.995], [2.471, 4.477, 15.159], [0.682, 6.373, 20.14], [2.611, 6.141, 18.019], [5.386, 1.101, 18.788], [4.506, 10.058, 16.564]]}, "structure_after_r2SCAN": {"cell_angstrom": [10.5, 10.5, 30.0], "elements": "O Si O O O O O O O O O O O Si Si Si O O Si Si O O O O Si Si O Si Si O Si O Si O O O O Si O Si Si O O O Si O O O O O Si O O O O O O O Si O Si O Si O O Si Si Si Si O O O Hf O O Hf Hf O O O O O O O O O O O O Hf O O O Hf O Hf O O O O O O Hf O Hf O O Hf Hf Hf O O Hf O O O Hf Hf O O O O Hf O Hf Hf O Hf O Hf O Hf O O Hf Hf O O O Hf O O O Hf O La La Ba La O O La Ba O Ba O O O O O O Ba", "tags": "011001110001000011001101111100011001001110000010100101100001111000110011111211222221112122211112112122211122112122221122112121221122211222111212111111111111111111", "positions_angstrom": [[9.02, 7.674, 6.253], [8.767, 8.596, 12.185], [3.372, 7.135, 10.862], [6.569, 7.898, 8.862], [5.704, 0.952, 7.904], [5.919, 8.59, 14.842], [5.285, 8.856, 11.477], [2.671, 1.886, 9.666], [7.184, 9.766, 6.315], [5.627, 4.313, 5.686], [6.888, 3.154, 7.571], [1.455, 3.465, 11.492], [9.786, 10.264, 6.212], [10.114, 6.482, 6.591], [3.222, 9.884, 6.533], [6.782, 3.162, 5.943], [1.05, 0.51, 13.082], [10.119, 9.354, 11.689], [4.653, 4.762, 6.952], [9.652, 3.538, 6.227], [5.756, 6.25, 10.633], [1.853, 10.059, 10.483], [3.261, 10.345, 8.085], [5.829, 2.668, 9.938], [5.096, 7.225, 14.679], [2.408, 6.207, 9.961], [1.994, 8.852, 12.9], [1.122, 9.837, 11.913], [9.175, 4.836, 8.849], [6.327, 1.685, 5.452], [5.993, 0.391, 6.38], [7.018, 10.21, 10.087], [1.611, 9.837, 14.263], [0.166, 2.249, 6.086], [3.303, 5.57, 6.528], [1.073, 6.014, 10.875], [5.41, 5.811, 7.918], [2.508, 6.942, 6.945], [5.666, 0.972, 11.99], [5.612, 2.571, 11.538], [7.689, 8.858, 9.496], [2.224, 7.022, 8.537], [3.272, 8.268, 6.452], [9.987, 6.098, 8.183], [8.67, 9.215, 6.743], [1.891, 0.118, 5.911], [8.257, 7.991, 10.741], [4.352, 3.371, 7.789], [7.629, 9.772, 12.559], [10.084, 5.055, 5.78], [0.534, 0.724, 6.615], [9.759, 4.272, 10.222], [1.067, 7.062, 6.233], [0.663, 8.996, 15.195], [8.138, 4.042, 15.077], [8.748, 9.251, 8.365], [8.274, 3.358, 5.371], [9.363, 3.619, 7.81], [5.638, 2.512, 8.377], [3.992, 2.991, 11.677], [6.355, 10.067, 11.565], [4.959, 6.77, 13.022], [0.284, 4.649, 11.413], [4.597, 10.316, 5.812], [0.81, 0.624, 8.244], [6.348, 6.304, 9.118], [2.776, 3.235, 10.567], [4.839, 7.292, 11.524], [2.168, 0.381, 9.134], [7.698, 5.417, 9.113], [8.898, 7.462, 13.26], [2.978, 4.662, 9.766], [3.653, 7.057, 18.961], [5.968, 5.898, 15.124], [7.032, 8.432, 20.761], [1.867, 0.352, 24.032], [2.034, 9.648, 20.244], [0.229, 3.178, 20.794], [3.616, 6.751, 24.464], [3.616, 9.558, 24.404], [7.115, 9.56, 24.412], [7.118, 1.501, 24.462], [3.617, 4.308, 24.409], [5.308, 8.43, 18.696], [7.002, 3.218, 20.758], [6.872, 5.93, 20.473], [8.857, 4.355, 22.456], [0.136, 2.784, 17.031], [8.866, 7.076, 22.648], [8.866, 0.354, 24.034], [5.365, 9.603, 22.45], [3.358, 2.607, 17.045], [8.475, 8.444, 18.658], [5.362, 9.837, 20.275], [3.616, 5.744, 20.499], [1.867, 5.603, 24.036], [5.288, 5.864, 18.455], [1.88, 3.372, 18.884], [8.856, 9.604, 22.45], [6.651, 3.406, 12.372], [7.115, 4.31, 24.418], [5.366, 4.354, 22.455], [5.368, 0.353, 24.036], [3.659, 0.432, 20.504], [5.369, 4.579, 20.33], [3.648, 8.371, 20.773], [3.616, 1.499, 24.462], [0.118, 2.939, 22.936], [0.111, 2.132, 18.975], [1.902, 4.641, 20.424], [1.864, 4.35, 22.454], [2.38, 8.613, 18.547], [3.619, 8.188, 22.933], [1.868, 1.824, 22.644], [5.367, 7.076, 22.651], [1.864, 9.599, 22.449], [8.96, 4.138, 16.874], [1.784, 4.162, 16.917], [0.114, 9.558, 24.402], [0.118, 6.751, 24.462], [9.154, 0.75, 19.11], [0.121, 8.948, 20.644], [0.117, 8.188, 22.932], [0.103, 5.297, 16.417], [7.117, 2.944, 22.939], [8.706, 9.635, 20.25], [7.118, 6.752, 24.464], [3.618, 2.94, 22.936], [8.875, 3.312, 18.83], [7.127, 2.004, 19.074], [0.118, 1.499, 24.461], [8.865, 5.605, 24.039], [5.369, 1.826, 22.65], [7.066, 0.446, 20.45], [6.92, 7.136, 18.896], [5.368, 5.604, 24.04], [8.867, 1.828, 22.648], [0.116, 4.309, 24.407], [3.633, 7.352, 15.33], [3.602, 1.973, 19.061], [1.64, 0.794, 19.095], [1.867, 7.073, 22.646], [3.657, 3.172, 20.772], [7.116, 8.193, 22.936], [2.792, 0.166, 14.92], [9.007, 5.044, 20.316], [7.643, 5.418, 13.382], [7.468, 1.561, 14.486], [3.094, 2.336, 14.146], [10.07, 4.855, 12.792], [5.166, 2.398, 14.776], [5.398, 3.999, 16.488], [0.172, 7.666, 17.546], [7.298, 2.516, 17.048], [1.353, 6.504, 14.138], [8.122, 5.732, 17.885], [5.354, 3.234, 18.822], [2.528, 4.298, 15.081], [0.576, 5.966, 19.985], [2.527, 5.77, 17.885], [5.324, 0.741, 18.646], [4.49, 9.775, 16.497]]}, "run_times": ["melt and quench of 2 cells with the learned potential PET-MAD, 64 runs (162 atoms): 1,986 to 5,332 s each on 4 vCPUs (AMD EPYC, Intel Xeon).", "r²SCAN relaxation, 128 runs (162 atoms): 138 to 1,000 s each on 16 vCPUs (AMD EPYC, Intel Xeon).", "HSE06 single point, 4 runs (162 atoms): 457 to 751 s each on 16 vCPUs (AMD EPYC)."]}